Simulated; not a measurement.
{"series": "Core levels after adsorption of C4F6 on the metals, nitrides and oxides that meet in selective deposition", "what_changes": "the surface", "about": "These values are gathered from the members' own records, and the series may have further members that aren't given here. A pair of members is compared in the methods that have both. The methods disagree on it if two put it in opposite orders, each by more than any stated margin, and it's otherwise too close to tell if one is within that margin. Signs are counted likewise. A percentage is null where the mean size is within the margin. Agreement between methods doesn't show that they're right.", "quantities": [{"quantity": "C 1s binding energy from the Fermi level, in eV", "methods_and_checks": ["Plane-wave PAW DFT in VASP 6.6.1, as the difference of total energies with and without a core hole, corrected on a surface for the hole's periodic images. Each functional takes the same structure, which r²SCAN+rVV10 in our DFT code relaxed, mostly from a learned potential's proposal. Each element's binding energies are tied to one measured line, so the functionals' agreement on their size shows little, and it's their changes between members that test them. The runs have a frozen core, and on our test molecules r²SCAN's 2p shifts of Al, Si, P and S were on average 6 to 7% larger than all-electron PySCF's, by up to 0.6 eV, and some metals' were off by as large a share or more. A small shift whose initial- and final-state parts nearly cancel can be off by a larger one. A member with unlike atoms of an element gives the sort that its note names. Unless the quantity names an element, that atom can be of another element from one member to the next, as the one that binds comes first. Outside metals each face has its own zero, its vacuum level, so a change of binding energy between faces includes that of their potentials, and spectra wouldn't show it as it stands. Members can differ in their site and coverage, and their own records have the known errors."], "members": [{"member": "bare Cu(111)", "note": "1s of C in C4F6, bonded to 2 F and C, and to Cu of the surface; its sort is unchecked against measurements", "r²SCAN": 287.5, "RPBE": 287.44, "PBEsol": 287.58}, {"member": "bare Co(0001)", "note": "1s of C in C4F6, bonded to F and 2 C, and to 2 Co of the surface; its sort is unchecked against measurements", "r²SCAN": 286.4, "RPBE": 286.4, "PBEsol": 286.56}, {"member": "bare Ru(0001)", "note": "1s of C in C4F6, bonded to 2 F and C, and to Ru of the surface; the mean of 1 at 287.17 and 1 at 287.82 in r²SCAN; its sort is unchecked against measurements", "r²SCAN": 287.49, "RPBE": 287.41, "PBEsol": 287.54}, {"member": "Ru(0001), with a quarter layer of O in hcp hollows (2×2)", "note": "1s of C in C4F6, bonded to 2 F and C, and to Ru of the surface; its sort is unchecked against measurements", "r²SCAN": 287.34, "RPBE": 287.29, "PBEsol": 287.43}, {"member": "bare Mo(110)", "note": "1s of C in C4F6, bonded to 2 C and F, and to 2 Mo of the surface; its sort is unchecked against measurements", "r²SCAN": 285.88, "RPBE": 285.85, "PBEsol": 286.01}, {"member": "Mo(110), with half a layer of O in threefold hollows (2×1)", "note": "1s of C in C4F6, bonded to 2 F and C, and to Mo of the surface; its sort is unchecked against measurements", "r²SCAN": 287.66, "RPBE": 287.56, "PBEsol": 287.7}, {"member": "bare W(110)", "note": "1s of C in C4F6, bonded to 2 C and F, and to W of the surface; its sort is unchecked against measurements", "r²SCAN": 285.89, "RPBE": 285.86, "PBEsol": 286.01}, {"member": "bare TiN(100)", "note": "1s of C in C4F6, bonded to 2 F and C, and to Ti of the surface; its own record has a doubt; its sort is unchecked against measurements", "r²SCAN": 287.34, "RPBE": 287.15, "PBEsol": 287.3}]}, {"quantity": "shift from free C4F6's C bonded to 2 F and C, in eV", "methods_and_checks": ["Plane-wave PAW DFT in VASP 6.6.1, as the difference of total energies with and without a core hole, corrected on a surface for the hole's periodic images. Each functional takes the same structure, which r²SCAN+rVV10 in our DFT code relaxed, mostly from a learned potential's proposal. Each element's binding energies are tied to one measured line, so the functionals' agreement on their size shows little, and it's their changes between members that test them. The runs have a frozen core, and on our test molecules r²SCAN's 2p shifts of Al, Si, P and S were on average 6 to 7% larger than all-electron PySCF's, by up to 0.6 eV, and some metals' were off by as large a share or more. A small shift whose initial- and final-state parts nearly cancel can be off by a larger one. A member with unlike atoms of an element gives the sort that its note names. Unless the quantity names an element, that atom can be of another element from one member to the next, as the one that binds comes first. Outside metals each face has its own zero, its vacuum level, so a change of binding energy between faces includes that of their potentials, and spectra wouldn't show it as it stands. Members can differ in their site and coverage, and their own records have the known errors."], "members": [{"member": "bare Cu(111)", "note": "1s of C in C4F6, bonded to 2 F and C, and to Cu of the surface; counted from free C4F6's C bonded to 2 F and C; its sort is unchecked against measurements", "r²SCAN": -3.74, "RPBE": -3.66, "PBEsol": -3.46}, {"member": "bare Co(0001)", "note": "1s of C in C4F6, bonded to 2 F and C, and to Co of the surface; counted from free C4F6's C bonded to 2 F and C; its sort is unchecked against measurements", "r²SCAN": -3.41, "RPBE": -3.28, "PBEsol": -3.06}, {"member": "bare Ru(0001)", "note": "1s of C in C4F6, bonded to 2 F and C, and to Ru of the surface; the mean of 1 at -3.88 and 1 at -3.23 in r²SCAN; counted from free C4F6's C bonded to 2 F and C; its sort is unchecked against measurements", "r²SCAN": -3.56, "RPBE": -3.44, "PBEsol": -3.25}, {"member": "Ru(0001), with a quarter layer of O in hcp hollows (2×2)", "note": "1s of C in C4F6, bonded to 2 F and C, and to Ru of the surface; counted from free C4F6's C bonded to 2 F and C; its sort is unchecked against measurements", "r²SCAN": -3.54, "RPBE": -3.4, "PBEsol": -3.23}, {"member": "bare Mo(110)", "note": "1s of C in C4F6, bonded to 2 F and C, and to 2 Mo of the surface; counted from free C4F6's C bonded to 2 F and C; its sort is unchecked against measurements", "r²SCAN": -3.63, "RPBE": -3.55, "PBEsol": -3.37}, {"member": "Mo(110), with half a layer of O in threefold hollows (2×1)", "note": "1s of C in C4F6, bonded to 2 F and C, and to Mo of the surface; counted from free C4F6's C bonded to 2 F and C; its sort is unchecked against measurements", "r²SCAN": -3.34, "RPBE": -3.25, "PBEsol": -3.11}, {"member": "bare W(110)", "note": "1s of C in C4F6, bonded to 2 F and C, and to W of the surface; counted from free C4F6's C bonded to 2 F and C; its sort is unchecked against measurements", "r²SCAN": -3.75, "RPBE": -3.7, "PBEsol": -3.58}, {"member": "bare TiN(100)", "note": "1s of C in C4F6, bonded to 2 F and C, and to Ti of the surface; counted from free C4F6's C bonded to 2 F and C; its own record has a doubt; its sort is unchecked against measurements", "r²SCAN": -6.05, "RPBE": -5.93, "PBEsol": -5.76}, {"member": "hydroxylated monoclinic HfO₂(-111), with 2.3 terminal OH and 2.3 bridging OH per nm²", "note": "1s of C in C4F6, bonded to 2 F and C, and to O of the surface; counted from free C4F6's C bonded to 2 F and C; its sort is unchecked against measurements", "r²SCAN": -0.62, "HSE06": -0.52, "PBEsol": -0.65}, {"member": "amorphous SiO₂ with 4.1 OH per nm²", "note": "1s of C in C4F6 (which has no bond to the surface), bonded to 2 F and C; counted from free C4F6's C bonded to 2 F and C; its sort is unchecked against measurements", "r²SCAN": -0.63, "HSE06": -0.63, "PBEsol": -0.7}], "agreement": {"margin": 0.1, "all methods": {"on_each_member's_sign": {"agree": 10, "disagree": 0}, "on_each_pair's_order": {"agree": 38, "disagree": 0, "too_close_to_tell": 7}}, "PBEsol against r²SCAN": {"on_each_member's_sign": {"agree": 10, "disagree": 0}, "on_each_pair's_order": {"agree": 38, "disagree": 0, "too_close_to_tell": 7}, "mean_difference": 0.21, "mean_absolute_difference_as_percent_of_the_mean_size": 7.1, "mean_absolute_difference_in_changes_between_members_as_percent_of_their_mean_size": 9.6}, "RPBE against r²SCAN": {"on_each_member's_sign": {"agree": 8, "disagree": 0}, "on_each_pair's_order": {"agree": 23, "disagree": 0, "too_close_to_tell": 5}, "mean_difference": 0.101, "mean_absolute_difference_as_percent_of_the_mean_size": 2.6, "mean_absolute_difference_in_changes_between_members_as_percent_of_their_mean_size": 4.8}, "HSE06 against r²SCAN": {"on_each_member's_sign": {"agree": 2, "disagree": 0}, "on_each_pair's_order": {"agree": 0, "disagree": 0, "too_close_to_tell": 1}, "mean_difference": 0.05, "mean_absolute_difference_as_percent_of_the_mean_size": 8.0, "mean_absolute_difference_in_changes_between_members_as_percent_of_their_mean_size": null}}}, {"quantity": "F 1s binding energy from the Fermi level, in eV", "methods_and_checks": ["Plane-wave PAW DFT in VASP 6.6.1, as the difference of total energies with and without a core hole, corrected on a surface for the hole's periodic images. Each functional takes the same structure, which r²SCAN+rVV10 in our DFT code relaxed, mostly from a learned potential's proposal. Each element's binding energies are tied to one measured line, so the functionals' agreement on their size shows little, and it's their changes between members that test them. The runs have a frozen core, and on our test molecules r²SCAN's 2p shifts of Al, Si, P and S were on average 6 to 7% larger than all-electron PySCF's, by up to 0.6 eV, and some metals' were off by as large a share or more. A small shift whose initial- and final-state parts nearly cancel can be off by a larger one. A member with unlike atoms of an element gives the sort that its note names. Unless the quantity names an element, that atom can be of another element from one member to the next, as the one that binds comes first. Outside metals each face has its own zero, its vacuum level, so a change of binding energy between faces includes that of their potentials, and spectra wouldn't show it as it stands. Members can differ in their site and coverage, and their own records have the known errors."], "members": [{"member": "bare Cu(111)", "note": "1s of F in C4F6, bonded to C; the mean of 4 at 685.80 and 2 at 686.64 in r²SCAN; its sort is unchecked against measurements", "r²SCAN": 686.08, "RPBE": 686.08, "PBEsol": 686.11}, {"member": "bare Co(0001)", "note": "1s of F in C4F6, bonded to C; its sort is unchecked against measurements", "r²SCAN": 686.06, "RPBE": 686.04, "PBEsol": 686.07}, {"member": "bare Ru(0001)", "note": "1s of F in C4F6, bonded to C, and to Ru of the surface; the mean of 1 at 685.18 and 1 at 685.78 in r²SCAN; its sort is unchecked against measurements", "r²SCAN": 685.48, "RPBE": 685.42, "PBEsol": 685.5}, {"member": "Ru(0001), with a quarter layer of O in hcp hollows (2×2)", "note": "1s of F in C4F6, bonded to C; its sort is unchecked against measurements", "r²SCAN": 685.34, "RPBE": 685.32, "PBEsol": 685.38}, {"member": "bare Mo(110)", "note": "1s of F in C4F6, bonded to C, and to Mo of the surface; the mean of 1 at 684.81 and 2 at 685.87 in r²SCAN; its sort is unchecked against measurements", "r²SCAN": 685.51, "RPBE": 685.45, "PBEsol": 685.55}, {"member": "Mo(110), with half a layer of O in threefold hollows (2×1)", "note": "1s of F in C4F6, bonded to C, and to Mo of the surface; its sort is unchecked against measurements", "r²SCAN": 685.91, "RPBE": 685.85, "PBEsol": 685.94}, {"member": "bare W(110)", "note": "1s of F in C4F6, bonded to C, and to W of the surface; its sort is unchecked against measurements", "r²SCAN": 685.51, "RPBE": 685.46, "PBEsol": 685.58}, {"member": "bare TiN(100)", "note": "1s of F in C4F6, bonded to C, and to Ti of the surface; its own record has a doubt; its sort is unchecked against measurements", "r²SCAN": 685.5, "RPBE": 685.35, "PBEsol": 685.43}], "agreement": {"margin": 0.1, "all methods": {"on_each_member's_sign": {"agree": 8, "disagree": 0}, "on_each_pair's_order": {"agree": 19, "disagree": 0, "too_close_to_tell": 9}}, "RPBE against r²SCAN": {"on_each_member's_sign": {"agree": 8, "disagree": 0}, "on_each_pair's_order": {"agree": 19, "disagree": 0, "too_close_to_tell": 9}, "mean_difference": -0.0525, "mean_absolute_difference_as_percent_of_the_mean_size": 0.0, "mean_absolute_difference_in_changes_between_members_as_percent_of_their_mean_size": 14.8}, "PBEsol against r²SCAN": {"on_each_member's_sign": {"agree": 8, "disagree": 0}, "on_each_pair's_order": {"agree": 20, "disagree": 0, "too_close_to_tell": 8}, "mean_difference": 0.0213, "mean_absolute_difference_as_percent_of_the_mean_size": 0.0, "mean_absolute_difference_in_changes_between_members_as_percent_of_their_mean_size": 12.8}}}, {"quantity": "shift from free C4F6's F bonded to C, in eV", "methods_and_checks": ["Plane-wave PAW DFT in VASP 6.6.1, as the difference of total energies with and without a core hole, corrected on a surface for the hole's periodic images. Each functional takes the same structure, which r²SCAN+rVV10 in our DFT code relaxed, mostly from a learned potential's proposal. Each element's binding energies are tied to one measured line, so the functionals' agreement on their size shows little, and it's their changes between members that test them. The runs have a frozen core, and on our test molecules r²SCAN's 2p shifts of Al, Si, P and S were on average 6 to 7% larger than all-electron PySCF's, by up to 0.6 eV, and some metals' were off by as large a share or more. A small shift whose initial- and final-state parts nearly cancel can be off by a larger one. A member with unlike atoms of an element gives the sort that its note names. Unless the quantity names an element, that atom can be of another element from one member to the next, as the one that binds comes first. Outside metals each face has its own zero, its vacuum level, so a change of binding energy between faces includes that of their potentials, and spectra wouldn't show it as it stands. Members can differ in their site and coverage, and their own records have the known errors."], "members": [{"member": "bare Cu(111)", "note": "1s of F in C4F6, bonded to C; the mean of 4 at -4.12 and 2 at -2.22 in r²SCAN; counted from free C4F6's F bonded to C (the mean of 4 such atoms, at 694.78 eV in r²SCAN) and free C4F6's F bonded to C (the mean of 2 such atoms, at 693.71 eV in r²SCAN); its sort is unchecked against measurements", "r²SCAN": -3.49, "RPBE": -3.53, "PBEsol": -3.37}, {"member": "bare Co(0001)", "note": "1s of F in C4F6, bonded to C; counted from free C4F6's F bonded to C (the mean of 6 such atoms, at 694.42 eV in r²SCAN, which lie from 693.71 to 694.79); its sort is unchecked against measurements", "r²SCAN": -3.35, "RPBE": -3.4, "PBEsol": -3.23}, {"member": "bare Ru(0001)", "note": "1s of F in C4F6, bonded to C, and to Ru of the surface; the mean of 1 at -4.53 and 1 at -2.88 in r²SCAN; counted from free C4F6's F bonded to C (the one at 694.76 eV in r²SCAN, 1.31 Å from its heavy neighbour) and free C4F6's F bonded to C (the one at 693.71 eV in r²SCAN, 1.35 Å from its heavy neighbour); its sort is unchecked against measurements", "r²SCAN": -3.71, "RPBE": -3.75, "PBEsol": -3.55}, {"member": "Ru(0001), with a quarter layer of O in hcp hollows (2×2)", "note": "1s of F in C4F6, bonded to C; counted from free C4F6's F bonded to C (the mean of 6 such atoms, at 694.42 eV in r²SCAN, which lie from 693.71 to 694.79); its sort is unchecked against measurements", "r²SCAN": -3.87, "RPBE": -3.87, "PBEsol": -3.72}, {"member": "bare Mo(110)", "note": "1s of F in C4F6, bonded to C, and to Mo of the surface; the mean of 1 at -4.27 and 2 at -4.28 in r²SCAN; counted from free C4F6's F bonded to C (the one at 693.71 eV in r²SCAN, 1.35 Å from its heavy neighbour) and free C4F6's F bonded to C (the mean of 2 such atoms, at 694.78 eV in r²SCAN); its sort is unchecked against measurements", "r²SCAN": -4.28, "RPBE": -4.33, "PBEsol": -4.12}, {"member": "Mo(110), with half a layer of O in threefold hollows (2×1)", "note": "1s of F in C4F6, bonded to C, and to Mo of the surface; counted from free C4F6's F bonded to C (the mean of 3 such atoms, at 694.78 eV in r²SCAN); its sort is unchecked against measurements", "r²SCAN": -3.78, "RPBE": -3.82, "PBEsol": -3.67}, {"member": "bare W(110)", "note": "1s of F in C4F6, bonded to C, and to W of the surface; counted from free C4F6's F bonded to C (the mean of 3 such atoms, at 694.43 eV in r²SCAN, which lie from 693.71 to 694.79); its sort is unchecked against measurements", "r²SCAN": -4.0, "RPBE": -4.08, "PBEsol": -3.92}, {"member": "bare TiN(100)", "note": "1s of F in C4F6, bonded to C, and to Ti of the surface; counted from free C4F6's F bonded to C (the mean of 2 such atoms, at 694.79 eV in r²SCAN); its own record has a doubt; its sort is unchecked against measurements", "r²SCAN": -6.58, "RPBE": -6.61, "PBEsol": -6.44}, {"member": "hydroxylated monoclinic HfO₂(-111), with 2.3 terminal OH and 2.3 bridging OH per nm²", "note": "1s of F in C4F6, bonded to C, and to Hf of the surface; counted from free C4F6's F bonded to C (the one at 694.79 eV in r²SCAN, 1.31 Å from its heavy neighbour); its sort is unchecked against measurements", "r²SCAN": -1.25, "HSE06": -1.29, "PBEsol": -1.33}, {"member": "amorphous SiO₂ with 4.1 OH per nm²", "note": "1s of F in C4F6 (which has no bond to the surface), bonded to C; the mean of 2 at -0.67 and 4 at -0.78 in r²SCAN; counted from free C4F6's F bonded to C (the mean of 2 such atoms, at 693.71 eV in r²SCAN) and free C4F6's F bonded to C (the mean of 4 such atoms, at 694.78 eV in r²SCAN); its sort is unchecked against measurements", "r²SCAN": -0.75, "HSE06": -0.76, "PBEsol": -0.82}], "agreement": {"margin": 0.1, "all methods": {"on_each_member's_sign": {"agree": 10, "disagree": 0}, "on_each_pair's_order": {"agree": 43, "disagree": 0, "too_close_to_tell": 2}}, "PBEsol against r²SCAN": {"on_each_member's_sign": {"agree": 10, "disagree": 0}, "on_each_pair's_order": {"agree": 43, "disagree": 0, "too_close_to_tell": 2}, "mean_difference": 0.089, "mean_absolute_difference_as_percent_of_the_mean_size": 3.4, "mean_absolute_difference_in_changes_between_members_as_percent_of_their_mean_size": 5.4}, "RPBE against r²SCAN": {"on_each_member's_sign": {"agree": 8, "disagree": 0}, "on_each_pair's_order": {"agree": 26, "disagree": 0, "too_close_to_tell": 2}, "mean_difference": -0.0412, "mean_absolute_difference_as_percent_of_the_mean_size": 1.0, "mean_absolute_difference_in_changes_between_members_as_percent_of_their_mean_size": 2.5}, "HSE06 against r²SCAN": {"on_each_member's_sign": {"agree": 2, "disagree": 0}, "on_each_pair's_order": {"agree": 1, "disagree": 0}, "mean_difference": -0.025, "mean_absolute_difference_as_percent_of_the_mean_size": 2.5, "mean_absolute_difference_in_changes_between_members_as_percent_of_their_mean_size": 6.0}}}, {"quantity": "shift from free C4F6's C bonded to 2 C and F, in eV", "methods_and_checks": ["Plane-wave PAW DFT in VASP 6.6.1, as the difference of total energies with and without a core hole, corrected on a surface for the hole's periodic images. Each functional takes the same structure, which r²SCAN+rVV10 in our DFT code relaxed, mostly from a learned potential's proposal. Each element's binding energies are tied to one measured line, so the functionals' agreement on their size shows little, and it's their changes between members that test them. The runs have a frozen core, and on our test molecules r²SCAN's 2p shifts of Al, Si, P and S were on average 6 to 7% larger than all-electron PySCF's, by up to 0.6 eV, and some metals' were off by as large a share or more. A small shift whose initial- and final-state parts nearly cancel can be off by a larger one. A member with unlike atoms of an element gives the sort that its note names. Unless the quantity names an element, that atom can be of another element from one member to the next, as the one that binds comes first. Outside metals each face has its own zero, its vacuum level, so a change of binding energy between faces includes that of their potentials, and spectra wouldn't show it as it stands. Members can differ in their site and coverage, and their own records have the known errors."], "members": [{"member": "bare Cu(111)", "note": "1s of C in C4F6, bonded to F and 2 C, and to Cu of the surface; counted from free C4F6's C bonded to 2 C and F; its sort is unchecked against measurements", "r²SCAN": -3.07, "RPBE": -3.08, "PBEsol": -2.89}, {"member": "bare Co(0001)", "note": "1s of C in C4F6, bonded to F and 2 C, and to 2 Co of the surface; counted from free C4F6's C bonded to 2 C and F; its sort is unchecked against measurements", "r²SCAN": -2.75, "RPBE": -2.67, "PBEsol": -2.43}, {"member": "bare Ru(0001)", "note": "1s of C in C4F6, bonded to F and 2 C, and to Ru of the surface; the mean of 1 at -3.63 and 1 at -2.99 in r²SCAN; counted from free C4F6's C bonded to 2 C and F; its sort is unchecked against measurements", "r²SCAN": -3.31, "RPBE": -3.19, "PBEsol": -2.98}, {"member": "Ru(0001), with a quarter layer of O in hcp hollows (2×2)", "note": "1s of C in C4F6, bonded to F and 2 C, and to Ru of the surface; counted from free C4F6's C bonded to 2 C and F; its sort is unchecked against measurements", "r²SCAN": -2.92, "RPBE": -2.83, "PBEsol": -2.65}, {"member": "bare Mo(110)", "note": "1s of C in C4F6, bonded to 2 C and F, and to 2 Mo of the surface; counted from free C4F6's C bonded to 2 C and F; its sort is unchecked against measurements", "r²SCAN": -3.65, "RPBE": -3.55, "PBEsol": -3.35}, {"member": "Mo(110), with half a layer of O in threefold hollows (2×1)", "note": "1s of C in C4F6, bonded to F and 2 C; counted from free C4F6's C bonded to 2 C and F; its sort is unchecked against measurements", "r²SCAN": -2.83, "RPBE": -2.81, "PBEsol": -2.67}, {"member": "bare W(110)", "note": "1s of C in C4F6, bonded to 2 C and F, and to W of the surface; counted from free C4F6's C bonded to 2 C and F; its sort is unchecked against measurements", "r²SCAN": -3.36, "RPBE": -3.31, "PBEsol": -3.17}, {"member": "bare TiN(100)", "note": "1s of C in C4F6, bonded to F and 2 C; counted from free C4F6's C bonded to 2 C and F; its own record has a doubt; its sort is unchecked against measurements", "r²SCAN": -4.94, "RPBE": -4.87, "PBEsol": -4.7}, {"member": "hydroxylated monoclinic HfO₂(-111), with 2.3 terminal OH and 2.3 bridging OH per nm²", "note": "1s of C in C4F6, bonded to F and 2 C, and to Hf of the surface; counted from free C4F6's C bonded to 2 C and F; its sort is unchecked against measurements", "r²SCAN": -3.3, "HSE06": -3.3, "PBEsol": -3.18}, {"member": "amorphous SiO₂ with 4.1 OH per nm²", "note": "1s of C in C4F6 (which has no bond to the surface), bonded to 2 C and F; counted from free C4F6's C bonded to 2 C and F; its sort is unchecked against measurements", "r²SCAN": -0.76, "HSE06": -0.77, "PBEsol": -0.81}], "agreement": {"margin": 0.1, "all methods": {"on_each_member's_sign": {"agree": 10, "disagree": 0}, "on_each_pair's_order": {"agree": 39, "disagree": 0, "too_close_to_tell": 6}}, "PBEsol against r²SCAN": {"on_each_member's_sign": {"agree": 10, "disagree": 0}, "on_each_pair's_order": {"agree": 39, "disagree": 0, "too_close_to_tell": 6}, "mean_difference": 0.206, "mean_absolute_difference_as_percent_of_the_mean_size": 7.0, "mean_absolute_difference_in_changes_between_members_as_percent_of_their_mean_size": 12.2}, "RPBE against r²SCAN": {"on_each_member's_sign": {"agree": 8, "disagree": 0}, "on_each_pair's_order": {"agree": 25, "disagree": 0, "too_close_to_tell": 3}, "mean_difference": 0.065, "mean_absolute_difference_as_percent_of_the_mean_size": 2.0, "mean_absolute_difference_in_changes_between_members_as_percent_of_their_mean_size": 6.9}, "HSE06 against r²SCAN": {"on_each_member's_sign": {"agree": 2, "disagree": 0}, "on_each_pair's_order": {"agree": 1, "disagree": 0}, "mean_difference": -0.005, "mean_absolute_difference_as_percent_of_the_mean_size": 0.2, "mean_absolute_difference_in_changes_between_members_as_percent_of_their_mean_size": 0.4}}}, {"quantity": "shift from the substrate's own line, of a surface atom that the species has changed, in eV", "methods_and_checks": ["Plane-wave PAW DFT in VASP 6.6.1, as the difference of total energies with and without a core hole, corrected on a surface for the hole's periodic images. Each functional takes the same structure, which r²SCAN+rVV10 in our DFT code relaxed, mostly from a learned potential's proposal. Each element's binding energies are tied to one measured line, so the functionals' agreement on their size shows little, and it's their changes between members that test them. The runs have a frozen core, and on our test molecules r²SCAN's 2p shifts of Al, Si, P and S were on average 6 to 7% larger than all-electron PySCF's, by up to 0.6 eV, and some metals' were off by as large a share or more. A small shift whose initial- and final-state parts nearly cancel can be off by a larger one. A member with unlike atoms of an element gives the sort that its note names. Unless the quantity names an element, that atom can be of another element from one member to the next, as the one that binds comes first. Outside metals each face has its own zero, its vacuum level, so a change of binding energy between faces includes that of their potentials, and spectra wouldn't show it as it stands. Members can differ in their site and coverage, and their own records have the known errors."], "members": [{"member": "bare Cu(111)", "note": "2p3/2 of surface Cu bonded to 9 Cu, and to C of the species; its sort is unchecked against measurements", "r²SCAN": 0.02, "RPBE": 0.03, "PBEsol": 0.04}, {"member": "bare Co(0001)", "note": "2p3/2 of surface Co bonded to 9 Co, and to 2 C of the species; its own record has a doubt; its sort is unchecked against measurements", "r²SCAN": 0.11, "RPBE": 0.15, "PBEsol": 0.14}, {"member": "bare Ru(0001)", "note": "3d5/2 of surface Ru bonded to 9 Ru, and to 2 C of the species; its sort is unchecked against measurements", "r²SCAN": -0.21, "RPBE": -0.2, "PBEsol": -0.21}, {"member": "Ru(0001), with a quarter layer of O in hcp hollows (2×2)", "note": "3d5/2 of surface Ru bonded to 9 Ru, and to C of the species; its sort is unchecked against measurements", "r²SCAN": -0.4, "RPBE": -0.38, "PBEsol": -0.38}, {"member": "bare Mo(110)", "note": "3d5/2 of surface Mo bonded to 10 Mo, and to 2 C of the species; its sort is unchecked against measurements", "r²SCAN": -0.33, "RPBE": -0.33, "PBEsol": -0.34}, {"member": "Mo(110), with half a layer of O in threefold hollows (2×1)", "note": "3d5/2 of surface Mo bonded to O and 10 Mo, and to C of the species; its sort is unchecked against measurements", "r²SCAN": 0.07, "RPBE": 0.03, "PBEsol": 0.02}, {"member": "bare W(110)", "note": "4f7/2 of surface W bonded to 10 W, and to C of the species; its sort is unchecked against measurements", "r²SCAN": -0.37, "RPBE": -0.36, "PBEsol": -0.36}, {"member": "bare TiN(100)", "note": "2p3/2 of surface Ti bonded to 5 N, and to F of the species; its own record has a doubt; its sort is unchecked against measurements", "r²SCAN": 0.31, "RPBE": 0.26, "PBEsol": 0.26}, {"member": "hydroxylated monoclinic HfO₂(-111), with 2.3 terminal OH and 2.3 bridging OH per nm²", "note": "4f7/2 of surface Hf bonded to 6 O, and to C of the species; its sort is unchecked against measurements", "r²SCAN": -0.3, "HSE06": -0.29, "PBEsol": -0.29}], "agreement": {"margin": 0.1, "all methods": {"on_each_member's_sign": {"agree": 7, "disagree": 0, "too_close_to_tell": 2}, "on_each_pair's_order": {"agree": 26, "disagree": 0, "too_close_to_tell": 10}}, "PBEsol against r²SCAN": {"on_each_member's_sign": {"agree": 7, "disagree": 0, "too_close_to_tell": 2}, "on_each_pair's_order": {"agree": 26, "disagree": 0, "too_close_to_tell": 10}, "mean_difference": -0.00222, "mean_absolute_difference_as_percent_of_the_mean_size": 9.4, "mean_absolute_difference_in_changes_between_members_as_percent_of_their_mean_size": 11.1}, "RPBE against r²SCAN": {"on_each_member's_sign": {"agree": 6, "disagree": 0, "too_close_to_tell": 2}, "on_each_pair's_order": {"agree": 22, "disagree": 0, "too_close_to_tell": 6}, "mean_difference": 0.0, "mean_absolute_difference_as_percent_of_the_mean_size": 9.9, "mean_absolute_difference_in_changes_between_members_as_percent_of_their_mean_size": 10.9}}}, {"quantity": "F 1s binding energy from the clean face's vacuum level, in eV", "methods_and_checks": ["Plane-wave PAW DFT in VASP 6.6.1, as the difference of total energies with and without a core hole, corrected on a surface for the hole's periodic images. Each functional takes the same structure, which r²SCAN+rVV10 in our DFT code relaxed, mostly from a learned potential's proposal. Each element's binding energies are tied to one measured line, so the functionals' agreement on their size shows little, and it's their changes between members that test them. The runs have a frozen core, and on our test molecules r²SCAN's 2p shifts of Al, Si, P and S were on average 6 to 7% larger than all-electron PySCF's, by up to 0.6 eV, and some metals' were off by as large a share or more. A small shift whose initial- and final-state parts nearly cancel can be off by a larger one. A member with unlike atoms of an element gives the sort that its note names. Unless the quantity names an element, that atom can be of another element from one member to the next, as the one that binds comes first. Outside metals each face has its own zero, its vacuum level, so a change of binding energy between faces includes that of their potentials, and spectra wouldn't show it as it stands. Members can differ in their site and coverage, and their own records have the known errors."], "members": [{"member": "hydroxylated monoclinic HfO₂(-111), with 2.3 terminal OH and 2.3 bridging OH per nm²", "note": "1s of F in C4F6, bonded to C, and to Hf of the surface; its sort is unchecked against measurements", "r²SCAN": 693.54, "HSE06": 693.55, "PBEsol": 693.45}, {"member": "amorphous SiO₂ with 4.1 OH per nm²", "note": "1s of F in C4F6 (which has no bond to the surface), bonded to C; the mean of 2 at 693.05 and 4 at 693.99 in r²SCAN; its sort is unchecked against measurements", "r²SCAN": 693.68, "HSE06": 693.71, "PBEsol": 693.58}], "agreement": {"margin": 0.1, "all methods": {"on_each_member's_sign": {"agree": 2, "disagree": 0}, "on_each_pair's_order": {"agree": 1, "disagree": 0}}, "HSE06 against r²SCAN": {"on_each_member's_sign": {"agree": 2, "disagree": 0}, "on_each_pair's_order": {"agree": 1, "disagree": 0}, "mean_difference": 0.02, "mean_absolute_difference_as_percent_of_the_mean_size": 0.0, "mean_absolute_difference_in_changes_between_members_as_percent_of_their_mean_size": 14.3}, "PBEsol against r²SCAN": {"on_each_member's_sign": {"agree": 2, "disagree": 0}, "on_each_pair's_order": {"agree": 1, "disagree": 0}, "mean_difference": -0.095, "mean_absolute_difference_as_percent_of_the_mean_size": 0.0, "mean_absolute_difference_in_changes_between_members_as_percent_of_their_mean_size": 7.1}}}, {"quantity": "C 1s binding energy from the clean face's vacuum level, in eV", "methods_and_checks": ["Plane-wave PAW DFT in VASP 6.6.1, as the difference of total energies with and without a core hole, corrected on a surface for the hole's periodic images. Each functional takes the same structure, which r²SCAN+rVV10 in our DFT code relaxed, mostly from a learned potential's proposal. Each element's binding energies are tied to one measured line, so the functionals' agreement on their size shows little, and it's their changes between members that test them. The runs have a frozen core, and on our test molecules r²SCAN's 2p shifts of Al, Si, P and S were on average 6 to 7% larger than all-electron PySCF's, by up to 0.6 eV, and some metals' were off by as large a share or more. A small shift whose initial- and final-state parts nearly cancel can be off by a larger one. A member with unlike atoms of an element gives the sort that its note names. Unless the quantity names an element, that atom can be of another element from one member to the next, as the one that binds comes first. Outside metals each face has its own zero, its vacuum level, so a change of binding energy between faces includes that of their potentials, and spectra wouldn't show it as it stands. Members can differ in their site and coverage, and their own records have the known errors."], "members": [{"member": "hydroxylated monoclinic HfO₂(-111), with 2.3 terminal OH and 2.3 bridging OH per nm²", "note": "1s of C in C4F6, bonded to 2 F and C, and to O of the surface; its sort is unchecked against measurements", "r²SCAN": 295.48, "HSE06": 295.75, "PBEsol": 295.32}, {"member": "amorphous SiO₂ with 4.1 OH per nm²", "note": "1s of C in C4F6 (which has no bond to the surface), bonded to 2 F and C; its sort is unchecked against measurements", "r²SCAN": 295.46, "HSE06": 295.64, "PBEsol": 295.27}], "agreement": {"margin": 0.1, "all methods": {"on_each_member's_sign": {"agree": 2, "disagree": 0}, "on_each_pair's_order": {"agree": 0, "disagree": 0, "too_close_to_tell": 1}}, "HSE06 against r²SCAN": {"on_each_member's_sign": {"agree": 2, "disagree": 0}, "on_each_pair's_order": {"agree": 0, "disagree": 0, "too_close_to_tell": 1}, "mean_difference": 0.225, "mean_absolute_difference_as_percent_of_the_mean_size": 0.1, "mean_absolute_difference_in_changes_between_members_as_percent_of_their_mean_size": null}, "PBEsol against r²SCAN": {"on_each_member's_sign": {"agree": 2, "disagree": 0}, "on_each_pair's_order": {"agree": 0, "disagree": 0, "too_close_to_tell": 1}, "mean_difference": -0.175, "mean_absolute_difference_as_percent_of_the_mean_size": 0.1, "mean_absolute_difference_in_changes_between_members_as_percent_of_their_mean_size": null}}}]}